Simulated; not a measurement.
{"step": "Ni(CH2CHCH2)(CH2CHCH)* → Ni(CH2CHCH2)* + CH2CHCH*", "face": "NiSi₂(111)", "about": "Part of a network of reactions for the thermal atomic layer deposition of NiSi2 on itself. The slab was cut from the crystal at rev-vdW-DF2's lattice (a = 5.437 Å), and is 10.9 Å thick, with its lowest 50% of atoms held and Si outermost. In rev-vdW-DF2 it had the lowest surface energy of 18 endings of 9 low-index faces that aren't polar, each in its smallest cell, at chemical potentials midway between those of the film's equilibria with its two neighbouring solids. In rev-vdW-DF2's tests of this slab with Cl, CO and an adatom, a finer k-mesh than the energies' moved an energy of adsorption by up to 0.02 eV (2.5%), a wider cell (where the site was the same) by 0.009 eV (1.1%), and more held layers by 0.01 eV (1.2%), where the percentages are of those energies' mean size.", "method": "Plane-wave PAW DFT in our DFT code. rev-vdW-DF2 made the structures and vibrations, from starts that learned potentials proposed, and r²SCAN+rVV10, optB88-vdW and RPBE are single points on those structures. optB88-vdW is close kin to rev-vdW-DF2, so their agreement shows little, and RPBE has no dispersion, so it binds large fragments too weakly. A star marks what is adsorbed. Each fragment is alone in its cell on a clean face, where a film that grows is crowded and rough. Energies are electronic, with no zero-point energy unless they say so. The slab is Ni36Si72, with its lowest 54 atoms held, in a cell of 1.15 nm² by 27.5 Å, with a dipole correction. Its k-mesh is 2×2 shifted for structures and 3×3 shifted for energies, which are extrapolated from a Gaussian smearing of 0.2 eV. Each energy had a search for lower electronic states. rev-vdW-DF2's also tested for a magnet, and the other methods have spin only where it found one. Wavenumbers are with the slab held still, so by the reduced mass the stretch of a bond to one of its atoms is too low, by up to about half where that atom is much the lighter. Reactants and products are each at their lowest found, and apart, from runs that aren't among those timed here. Atoms count as bonded within 1.22 times the sum of their covalent radii plus 0.1 Å, and hollows of different stacking aren't told apart.", "search": "The learned potential PET-MAD began 32 scans, and refined the lowest, which it also tried at 24 other places. Another learned potential climbed from 32 copies of the lowest tops. DFT tried 2 of the lowest paths, and a lower one may exist. Moves between sites and conformers are taken to be faster than the step. One calculator jumped between all these structures, which is the likely cause of any warning on its trajectory's energy.", "known_errors": ["Against 15 barriers of small molecules on Ru, Rh, Ir and NiAl, derived from measurements (three are those of functionals that match molecular beams, one of them RPBE), the mean absolute error was 0.41 eV (46% of the mean size) in rev-vdW-DF2, 0.50 (55%) in r²SCAN+rVV10, 0.35 (39%) in optB88-vdW and 0.16 (18%) in RPBE. On average rev-vdW-DF2 put the 7 from the gas 0.56 eV (77%) too low, the 5 splittings on the surface 0.29 eV (31%) too low and the 3 recombinations 0.28 eV (22%) too high. In rev-vdW-DF2, 29 differences between them of over 0.2 eV (0.87 on average) were 58% off, and 86% had the right sign. So rev-vdW-DF2 missed our pass mark (0.2 eV and 25%, with differences under 50% off and 85% right in sign). RPBE met it. Trends between faces are barely tested. No measured case had a halogen, a precursor or a large ligand, or was on Mo or a silicide.", "In all 26 whole reactions that were checked against tabulated enthalpies (of metal halides, carbonyls and RuO₄), all four methods put the way from the gaseous precursor to the film too far uphill, by a mean 1.6 to 1.9 eV a molecule (47% to 57% of the mean size). Their spread doesn't show this error, and how it's shared among the steps is unknown.", "A random 162 steps were searched again on PET-MAD alone, about three times as hard and from another seed. In rev-vdW-DF2 its top was over 0.1 eV lower (about 14% of a typical barrier) in 24, and that much higher in 11. Only 10 of the lower ones were converged saddles that lead to the products, and those were at most 0.5 eV lower.", "As a test of the program alone, VASP made r²SCAN+rVV10 single points on the same structures for 1099 steps of smaller fragments without spin. Its barriers differed from our DFT code's by a mean 0.004 eV (0.6% of their mean size), and by at most 0.03."], "outcome": "The top is a saddle that was converged on DFT's forces, with a negative curvature along its mode. DFT relaxations from its two sides gave the structures before and after it. Those could stop at 0.05 eV/Å, so either may be a shelf and no true minimum.", "top_above_the_reactants_eV": {"rev-vdW-DF2": 0.2, "r²SCAN+rVV10": 0.19, "optB88-vdW": 0.2, "RPBE": 0.19, "range": "0.01 eV, 5% of their mean size (0.01 eV without RPBE)"}, "reaction_energy_eV": {"rev-vdW-DF2": -0.49, "r²SCAN+rVV10": -0.54, "optB88-vdW": -0.45, "RPBE": -0.62, "range": "0.17 eV, 32% of their mean size (0.09 eV without RPBE)", "signs": "agree"}, "rates": {"about": "By transition-state theory, at kT/h over the highest in free energy of the top and the two sides, with no tunnelling, diffusion or count of equivalent paths. Where two fragments meet, a constant is per site, and is to be multiplied by both coverages. The adsorbate's atoms vibrate harmonically on a rigid slab, with imaginary modes and those under 50 cm⁻¹ raised to that, which understates the entropy of what is loosely bound.", "°C": [200, 300, 400], "forward": {"rev-vdW-DF2_zero_point_change_to_the_top_eV": 0.0, "rev-vdW-DF2_prefactor_over_the_top_at_300_°C_per_s": "1.0e+13", "log10_rate_constant_per_s": {"rev-vdW-DF2": [10.9, 11.3, 11.6], "r²SCAN+rVV10": [11.0, 11.4, 11.6], "optB88-vdW": [10.9, 11.3, 11.6], "RPBE": [11.0, 11.3, 11.6], "range": [0.1, 0.1, 0.0], "range_without_RPBE": [0.1, 0.1, 0.0]}}, "backward": {"rev-vdW-DF2_zero_point_change_to_the_top_eV": -0.02, "rev-vdW-DF2_prefactor_over_the_top_at_300_°C_per_s": "4.1e+12", "log10_rate_constant_per_s": {"rev-vdW-DF2": [5.5, 6.7, 7.6], "r²SCAN+rVV10": [5.0, 6.4, 7.3], "optB88-vdW": [5.9, 7.1, 7.9], "RPBE": [4.1, 5.6, 6.7], "range": [1.8, 1.5, 1.2], "range_without_RPBE": [0.9, 0.7, 0.6]}}}, "in_rev-vdW-DF2": {"apart": {"Ni(CH2CHCH2)(CH2CHCH)*": "Ni to 1 Ni and 2 Si; C to 1 Si (×3)", "Ni(CH2CHCH2)*": "Ni to 3 Ni and 4 Si; C to 1 Si", "CH2CHCH*": "C to 1 Si (×2)"}, "along_the_path": {"before": {"eV_against_the_top_on_the_structures_mesh": -0.04, "parting_Ni1–C10_Å": 2.08, "bonded": "Ni to 1 Ni and 2 Si; C to 1 Si (×3)"}, "top": {"eV_against_the_top_on_the_structures_mesh": 0.0, "parting_Ni1–C10_Å": 2.13, "bonded": "Ni to 1 Ni and 2 Si; C to 1 Si (×3)"}, "after": {"eV_against_the_top_on_the_structures_mesh": -0.61, "parting_Ni1–C10_Å": 3.37, "bonded": "Ni to 3 Ni and 4 Si; C to 1 Si (×3)"}}, "at_the_top": {"bonds_to_the_slab_Å": {"Ni1–Si(s)": [2.22, 2.42], "Ni1–Ni(s)": [2.53], "C7–Si(s)": [1.93], "C10–Si(s)": [1.91], "C14–Si(s)": [1.92]}, "own_bonds_Å": {"Ni1–C2": 2.05, "Ni1–C5": 2.14, "C2–C5": 1.39, "C5–C7": 1.5, "Ni1–C10": 2.13, "C10–C12": 1.37, "C12–C14": 1.51}, "bader_charge_e": -1.79, "bader_charges_e": {"Ni1": 0.15, "C2": -0.12, "C5": -0.08, "C7": -0.6, "C10": -0.72, "C12": -0.04, "C14": -0.61}, "work_function_eV": {"clean": 4.74, "with_it": 4.02}, "d_band_centre_of_the_bonded_atoms_when_clean_eV": -2.67, "largest_move_of_a_slab_atom_Å": 0.15, "wavenumbers_cm-1": "78i 59 95 113 123 143 180 197 217 296 335 394 401 413 510 529 612 654 693 702 749 870 880 890 921 959 1014 1089 1092 1140 1162 1224 1236 1315 1355 1362 1387 1471 1494 2878 2917 2925 2956 2979 2980 3017 3048 3100", "structure_Å": "Ni1 0.00 0.00 1.30; C2 -0.32 1.23 2.91; H3 -0.12 2.29 2.74; H4 0.32 0.73 3.64; C5 -1.56 0.70 2.59; H6 -1.85 -0.27 3.00; C7 -2.67 1.49 1.97; H8 -3.66 1.12 2.30; H9 -2.60 2.56 2.21; C10 -0.14 -2.05 1.89; H11 -0.94 -2.30 2.59; C12 1.12 -2.05 2.45; H13 1.13 -2.27 3.52; C14 2.52 -1.84 1.93; H15 3.18 -2.57 2.43; H16 2.89 -0.85 2.26; Ni(s) 1.07 -0.75 -0.86; Si(s) -0.73 -1.95 0.07; Si(s) 1.08 1.45 0.01; Si(s) -2.75 1.41 0.04; Si(s) 2.91 -1.90 0.05"}}, "run_times": ["a search for a fragment's poses with the learned potential PET-MAD (124 atoms): 1,096 s on 16 vCPUs (AMD EPYC).", "a search for a step's saddles with the learned potential PET-MAD (124 atoms): 1,997 s on 16 vCPUs (AMD EPYC).", "rev-vdW-DF2 search for a saddle and its ends in our DFT code, with the learned potential PET-MAD choosing the steps (124 atoms): 699 s on 16 vCPUs (AMD EPYC).", "rev-vdW-DF2 relaxation of a slab in our DFT code (108 atoms): 33 s on 16 vCPUs (AMD EPYC).", "rev-vdW-DF2 single point on a slab in our DFT code, with a search for lower electronic states, 3 runs (108 to 124 atoms): 26 to 340 s each on 16 vCPUs (AMD EPYC).", "r²SCAN+rVV10 single point on a slab in our DFT code, with a search for lower electronic states, 2 runs (108 to 124 atoms): 128 to 245 s each on 16 vCPUs (AMD EPYC).", "optB88-vdW single point on a slab in our DFT code, with a search for lower electronic states, 2 runs (108 to 124 atoms): 47 to 121 s each on 16 vCPUs (AMD EPYC, Intel Xeon).", "RPBE single point on a slab in our DFT code, with a search for lower electronic states, 2 runs (108 to 124 atoms): 45 to 155 s each on 16 vCPUs (AMD EPYC, Intel Xeon).", "searches for saddles and their ends with a learned potential, and not DFT (124 atoms): 25 s on one shared H100.", "rev-vdW-DF2 force constants of an adsorbate by finite differences in our DFT code, 3 runs (124 atoms): 465 to 565 s each on 16 vCPUs (AMD EPYC)."]}